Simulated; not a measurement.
{"formula": "Ba2Ge", "space_group": "Pnma", "property": "point defect", "of": {"defect": "interstitial Ge"}, "method": {"name": "r²SCAN supercell at one k-point, searched from several starting structures in PBEsol, corrected for its size, and set against HSE06's band edges", "program": "VASP 6.6.1, with our DFT code for the band edges and the permittivity, our DFT code for the search for higher spins, and pydefect 0.10.1 for the correction", "known_error": "This sort of defect wasn't checked systematically, but donors' levels deeper than 0.1 eV were 0.4 eV from measured ones on average, and anion vacancies' 0.6 eV; formation energies were 0.5 eV off for Schottky and Frenkel pairs, nearly all in halides, and a like calculation of neutral oxygen vacancies was 0.8 eV off."}, "notes": ["Charges from +4 to −2 were calculated, in a supercell of 48 atoms whose images lie 13.2 Å apart. There, at one mean-value k-point, away from Γ, VASP relaxed 30 defect structures with PBEsol, and then, with r²SCAN, the best at each charge that the defect held. A relaxation stops, often at its first step in the second functional, once it is predicted to gain under 4 meV more in the first or 8 meV in the second, and that gain is counted. One that runs out of steps may have up to 50 meV left. The size correction (after Kumagai and Oba) uses a static permittivity of 25 to 38 by axis, from our DFT code's perturbation theory with r²SCAN. That functional gives this crystal a direct gap of only 0.19 eV, so the permittivity is a rough one, from a coarse k-mesh that avoids the points of high symmetry."], "caution": "Some of these results are doubtful; see the notes after them.", "values": {"host_band_gap_eV": 0.31, "stable_charges": null, "transition_levels": null, "formation_energy_with_fermi_level_at_valence_band_top_eV": {"0": 1.21, "-1": 1.54, "-2": 1.98}, "formation_energy_with_fermi_level_in_mid_gap_eV": 1.21, "growth_for_these_energies": {"favours_the_defect": "most", "chemical_potentials_from_elements_at_0_K_eV": {"Ge": -0.95}, "in_equilibrium_with": ["solid BaGe from the Materials Project"]}, "opposite_growth": {"chemical_potentials_from_elements_at_0_K_eV": {"Ge": -1.92}, "in_equilibrium_with": ["elemental Ba"], "adds_to_formation_energy_eV": 0.96}, "unpaired_electrons": {"0": null}}, "structure": {"cell": {"a": 8.485, "b": 5.443, "c": 10.143}, "sites": [["Ba", "4c", 0.0173, 0.25, 0.1716], ["Ba", "4c", 0.1466, 0.25, 0.5846], ["Ge", "4c", 0.2491, 0.25, 0.9017]], "relaxed_in": "r²SCAN", "starting_structure": "a measured one from the Crystallography Open Database"}, "ground_state": {"method": "r²SCAN", "program": "our DFT code", "energy_above_hull_meV_per_atom": 0, "magnetic_order": "none"}, "notes_on_the_results": {"notes": ["Aligned by the mean electrostatic potential, HSE06's valence-band top lies 0.15 eV below r²SCAN's, and its conduction-band bottom 0.01 eV above r²SCAN's, whose gap is 0.15 eV with the supercell's settings. Unless it is said below, a deep level stays put while those edges move, so its depth changes by that edge's shift.", "No negative state was found to be stable in the gap (though the crossing (0/−1) lies only 0.02 eV inside the conduction band).", "At a charge of +2, it has 2 Ge at 2.46 to 2.60 Å. At a charge of 0, with two unpaired electrons and 46% of the atoms' spin on two Ge, it has 1 Ge at 2.37 Å, and one Ge atom has moved 1.0 Å away from it.", "At a charge of −2 it or the atoms near it can rearrange, but the best such structure that was found misses being stable by 0.15 eV where it comes nearest: it has 1 Ge at 2.44 Å, and one Ge atom has moved 0.9 Å away from it.", "From its element at 0 K, whatever else that would form, it costs 0.96 eV less.", "Where a closed shell's last filled and first empty orbitals lay close in energy and were at least partly localised, our DFT code relaxed it in r²SCAN both without spin and as a triplet. For the charge of 0, where they lay 0.20 eV apart, the triplet was then relaxed in VASP too, and there it lies 0.09 eV lower than the closed shell, and so takes its place. So the spin at 0 is unsure in r²SCAN. No state with opposed spins and no net moment was sought.", "This method gives each carrier all of its band edge's move from r²SCAN to HSE06, or none of it, though a carrier may really take a part. Carriers that several atoms near the defect share are given none, which may leave the calculated state too low at a charge of +2. That leaves the list of stable charges and the level (+2/0) unsettled.", "The energy at a charge of +2 turns on whether one of its orbitals shifts with a band edge from r²SCAN to HSE06, so neither that nor its levels are settled. Whether a charge more positive than 0 is stable isn't known, since that turns on an energy that this method can't give.", "These numbers aren't settled, and are only for information. The charges that came out stable are +2 and 0. With the Fermi level at the valence-band top, the formation energy came out at 1.18 eV at a charge of +2 and 1.22 eV at +1. Counted from the valence-band top, the runs put the level (+2/0) at 0.01 eV.", "Each charge's spin was chosen at a k-point that splits degenerate levels, and in PBEsol unless another came close there or a triplet was run as above, so a higher one may be the true one. Only its likeliest places were calculated, so a lower one may have been missed. Only the nearest neighbours are listed, so longer bonds may be left out.", "The remaining notes are on the crystal's structure and ground state.", "In r²SCAN, a gap as narrow as this crystal's is often half the real one, or less."]}, "run_times": {"this_property": ["Our DFT code, r²SCAN single point, 2 runs (12 atoms): 12 s (24 k-points) and 19 s (90 k-points) on 4 vCPUs (AMD EPYC).", "Our DFT code, HSE06 single point with band energies, 2 runs (12 atoms, 32 k-points): 1.9 min (bands at 2 k-points) and 2.0 min (bands at 4 k-points) on 32 vCPUs (AMD EPYC).", "Our DFT code, r²SCAN single point with band energies (12 atoms, 54 k-points, bands at 4 k-points): 17 s on 4 vCPUs (AMD EPYC).", "Our DFT code, r²SCAN DFPT permittivity and Born charges with their ground state (12 atoms, 24 k-points): 3.1 min on 16 vCPUs (AMD EPYC).", "Our DFT code, r²SCAN DFPT Γ-point phonons with their ground state (12 atoms, 24 k-points): 9.8 min on 16 vCPUs (AMD EPYC).", "pydefect, finite-size charge corrections, 27 runs: 2 to 4 s each on 4 vCPUs (AMD EPYC), summing to 63 s.", "Our DFT code, r²SCAN relaxation of a supercell's atoms, to compare its spins, 2 runs (49 atoms, 1 k-point): 90 s (2 steps) and 5.9 min (spin-polarised, 6 steps) on 4 vCPUs (Intel Xeon).", "Its runs, timed or not, include those on the perfect crystal, and any on an element, but not those behind its hull of competing phases."]}}